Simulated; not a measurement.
{"formula": "AsTeS2", "space_group": "P1", "property": "refractive index and optical absorption", "method": {"name": "r²SCAN+rVV10 by independent particles, moved to HSE06's gap, without excitons, local fields, phonons or spin–orbit coupling", "program": "dft", "known_error": "In our tests on 54 crystals with direct gaps over 1.2 eV, it missed the refractive index measured below the gap by 3% on average, while Abbe numbers were about a quarter too high, and absorption near the edge was often only half the measured."}, "notes": ["Local fields would lower the index and the absorption most for light polarised perpendicular to its layers. In our tests on four layered semiconductors, that index less the one within the layers was 0.2 to 0.6 too high, so a large birefringence may be half the real one, and a small one many times too small or of the wrong sign. If p, d or f levels of Te form a band edge, spin–orbit coupling mixes them, which can shrink the spread between polarisations.", "The onsets share the error of HSE06's gap. In our tests on 150 semiconductors to which it gave 1 to 4 eV, HSE06 missed the measured gap by 0.3 eV on average, and was up to about 1 eV too narrow in ionic ones.", "Coordinates of k are in the reciprocal axes of the conventional cell.", "The remaining notes are on the crystal's structure and ground state.", "Without spin–orbit coupling, a narrow gap in r²SCAN+rVV10 of a compound of Sb, Te, Hg or Tl can be too wide as well as too narrow."], "caution": "The crystal's structure or ground state is in some doubt; see the notes after the results.", "values": {"refractive_index_at_long_wavelengths": 2.83, "electronic_permittivity": 8.09, "refractive_index_at_589_nm": 2.76, "refractive_index_at_589_nm_by_polarisation": {"at 5° from b": 2.2, "at 14° from a": 2.78, "nearly perpendicular to the ab plane": 3.31}, "birefringence_at_long_wavelengths": 0.656, "birefringence_at_589_nm": 1.11, "abbe_number": null, "onset_of_direct_absorption_at_1_per_μm_eV": 1.59, "onset_above_band_gap_eV": 0.08, "onset_of_direct_absorption_at_10_per_μm_eV": 1.86, "direct_absorption_at_589_nm_per_μm": 15, "efficiency_of_an_ideal_solar_cell_0.5_μm_thick_by_direct_absorption_percent": 28.6}, "structure": {"cell": {"a": 4.69, "b": 5.939, "c": 8.719, "alpha": 89.66, "beta": 103.19, "gamma": 80.17}, "sites": [["As", "1a", 0, 0, 0], ["As", "1a", 0.5466, 0.5729, 0.9032], ["Te", "1a", 0.1505, 0.0388, 0.4336], ["Te", "1a", 0.3268, 0.5675, 0.4662], ["S", "1a", 0.1591, 0.5255, 0.7042], ["S", "1a", 0.2487, 0.6364, 0.0786], ["S", "1a", 0.58, 0.9339, 0.8266], ["S", "1a", 0.7599, 0.0536, 0.1997]], "relaxed_in": "r²SCAN+rVV10", "starting_structure": "a calculated one from the Alexandria database"}, "ground_state": {"method": "r²SCAN+rVV10", "program": "dft", "energy_above_hull_meV_per_atom": 63, "magnetic_order": "none"}, "notes_on_the_results": {"notes": ["Every transition is moved up by 0.43 eV, which makes the least direct gap 1.58 eV, as in HSE06. The band gap in HSE06 is 1.51 eV, and without phonons nothing is absorbed between the two.", "The transition across r²SCAN+rVV10's least direct gap, at the zone-boundary point k = (0, 0.5, 0.5), is allowed: its Kane energy 2|p|²/m is 1.44 eV, as a mean over polarisations.", "Some polarisation reaches 1 per μm at 1.58 eV, and at 2.17 eV all of them do, a spread of 0.59 eV. The first polarisation lies at 12° from b and the last at 17° from a, 79° apart.", "Up to 9 eV, the mean ε₂, smoothed, has peaks of 5.6 at 1.9 eV and 8.9 at 4.7 eV.", "Light of 589 nm lies above the direct gap, so the index there is the real part of a complex one, which we haven't tested and which can change fast with the wavelength. The mean index doesn't rise from 656 nm to 486, where it is 3.53 and 3.06, so it has no Abbe number.", "The mean indices, the absorption, its onsets and the efficiency are from n and k averaged over the three principal polarisations, whose permittivities are the eigenvalues of the complex tensor. The electronic permittivity is the mean of those eigenvalues in the static limit, and so needn't be the mean index squared. At 589 nm the three polarisations have indices of 2.21, 2.77 and 3.30, and coefficients 4πk/λ of 41, 0.98 and 1.9 per μm. The principal polarisations aren't all linear here, so their indices differ from those of linear ones, which give the birefringence. The onsets that are given for single polarisations are for linear ones, which needn't be these. Where the polarisations differ much, a real film or powder can be far from their mean, depending on its grains' size and orientation.", "Sunlight (AM1.5G) offers 28.8 mA/cm² above the band gap of 1.51 eV, of which a film 500 nm thick on a mirror, with no reflection at its front, absorbs 25.8 by direct transitions. With only the radiative loss of a perfect absorber with that gap, a film's efficiency would be 28.6%.", "The remaining notes are on the crystal's structure and ground state.", "The crystal's relaxation moved far from the starting structure.", "Started from a learned potential's guess instead, DFT relaxes the crystal into another form, with space group P1 and 29.14 Å³ per atom, which is 13 meV per atom lower, and which the energy above the hull doesn't count."]}, "run_times": {"this_property": ["HSE06 single point with band energies (8 atoms, 72 k-points, bands at 4 k-points): 39 s on 16 vCPUs (AMD EPYC).", "r²SCAN+rVV10 single point with independent-particle optics, 2 runs (8 atoms, 84 k-points): 40 s (1 k-point for the optics, 14 empty bands) and 8.3 min (42 empty bands) on 4 vCPUs (AMD EPYC).", "Together these used 46 vCPU-minutes."]}}